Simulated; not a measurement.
{"formula": "Y4PdGa3", "space_group": "Pmm2", "property": "electric field gradients and quadrupole couplings", "method": {"name": "r²SCAN", "program": "our DFT code", "known_error": "In our tests on 74 crystals, none a known magnet or with a U, 83 quadrupole couplings lay typically 10% from the measured ones, but small ones can be far off, and in four salts with nearly degenerate d orbitals Fe's Mössbauer splittings were mostly 1.6 to 3 times too large."}, "notes": ["The gradients are for atoms at rest. Vzz is the tensor's principal value of largest size. A coupling is the size of eQVzz/h, for the isotope's tabulated quadrupole moment Q (Stone, IAEA, INDC(NDS)-0833, 2021). A site's number counts its element's sites in the structure's order.", "The gradient at Pd is what is left of large parts that cancel. In our repeats of gradients over 0.3 × 10²¹ V/m² that passed our other checks, our DFT code's and VASP's sizes differed by over a quarter at 3 of 36 sites of Pd and 12 of 55 of Pt.", "The gradients are those of the magnetic state, whose order, uneven filling of the orbitals or slight distortion can give a site a gradient or an asymmetry that the structure's symmetry forbids. Where it makes a site's atoms differ, the largest is given. An NQR line leaves out the hyperfine field of that order, which would split it."], "caution": "Some of these results are doubtful; see the notes after them.", "structure": {"cell": {"a": 4.105, "b": 4.185, "c": 10.96}, "sites": [["Y", "1a", 0, 0, 0], ["Y", "1b", 0, 0.5, 0.2879], ["Y", "1c", 0.5, 0, 0.5087], ["Y", "1d", 0.5, 0.5, 0.7854], ["Pd", "1a", 0, 0, 0.7229], ["Ga", "1b", 0, 0.5, 0.5662], ["Ga", "1c", 0.5, 0, 0.2181], ["Ga", "1d", 0.5, 0.5, 0.0733]], "relaxed_in": "r²SCAN", "starting_structure": "a calculated one from the Alexandria database"}, "values": {"sites": {"Y1": {"Vzz_1e21_V_per_m2": -2.68, "asymmetry": 0.37}, "Y2": {"Vzz_1e21_V_per_m2": -2.14, "asymmetry": 0.93}, "Y3": {"Vzz_1e21_V_per_m2": 3.3, "asymmetry": 0.27}, "Y4": {"Vzz_1e21_V_per_m2": -1.05, "asymmetry": 0.56}, "Pd": {"Vzz_1e21_V_per_m2": 9.87, "asymmetry": 0.17, "isotope": "105Pd", "quadrupole_coupling_size_MHz": 157, "highest_NQR_line_MHz": 46.9}, "Ga1": {"Vzz_1e21_V_per_m2": -2.52, "asymmetry": 0.74, "Vzz_axis": "along c", "isotope": "69Ga", "quadrupole_coupling_size_MHz": 10.4, "highest_NQR_line_MHz": 5.66}, "Ga2": {"Vzz_1e21_V_per_m2": 1.85, "asymmetry": 0.54, "Vzz_axis": "along b", "isotope": "69Ga", "quadrupole_coupling_size_MHz": 7.65, "highest_NQR_line_MHz": 4.01}, "Ga3": {"Vzz_1e21_V_per_m2": 2.47, "asymmetry": 0.46, "Vzz_axis": "along b", "isotope": "69Ga", "quadrupole_coupling_size_MHz": 10.2, "highest_NQR_line_MHz": 5.3}}}, "ground_state": {"method": "r²SCAN", "program": "our DFT code", "energy_above_hull_meV_per_atom": 49, "magnetic_order": "ferromagnetic", "kind_of_order_is_decided_in_this_method": false}, "notes_on_the_results": {"notes": ["By Löwdin's projections, Ga1's p orbital along the axis of Vzz holds 0.97 electrons, and the two across it 0.87 each on average; Ga2's p orbital along the axis of Vzz holds 0.76 electrons, and the two across it 0.90 each on average; Ga3's p orbital along the axis of Vzz holds 0.76 electrons, and the two across it 0.91 each on average. These counts move charge from anions to cations, so they compare only between sites with like neighbours, and to about 0.03 electron. In our tests an imbalance of under 0.2 electron followed the gradient poorly.", "At Y1, Y2, Y3, Y4 and Pd, a coarser mesh of k-points may change the gradient by up to a quarter, or by 0.04 × 10²¹ V/m² where it is small.", "Where the asymmetry is near 1, Vzz's sign and axis say little.", "The remaining notes are on the crystal's structure and ground state.", "DFT often gives a metal weak moments that the real one lacks, so this one's may not be real."]}, "run_times": {"this_property": ["Our DFT code, r²SCAN single point with electric field gradients, 2 runs (8 atoms, spin-polarised): 86 s (968 k-points) and 2.6 min (2,100 k-points) on 16 vCPUs (AMD EPYC).", "Our DFT code, r²SCAN single point (8 atoms, 432 k-points, spin-polarised): 34 s on 16 vCPUs (AMD EPYC).", "Together these used 74 vCPU-minutes."]}}